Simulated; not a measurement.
{"formula": "Sc4Ti2In3N3", "space_group": "C2/c", "property": "plasma frequency and Fermi velocity", "method": {"name": "r²SCAN", "program": "The DFT code and BoltzTraP2 26.3.1", "known_error": "In our tests on 28 metals, its plasma frequencies missed the measured ones by 13% in the median and were mostly too high, most of all in the magnets Fe and FeSn, at 1.7 and 2.6 times the measured."}, "notes": ["BoltzTraP2 interpolated the bands from 3094 irreducible k-points. The sums over the Fermi surface are at 300 K, without spin–orbit coupling. The plasma frequency is Drude's, unscreened. All electrons are taken to have one mean free path λ, which isn't calculated. Correlations that make electrons heavier are left out."], "values": {"plasma_frequency_eV": 3.46, "rms_fermi_velocity_1e5_m_per_s": 4.38, "resistivity_times_mean_free_path_1e-16_ohm_m2": 20.4, "lowest_plasma_frequency_eV": 1.26, "highest_plasma_frequency_eV": 4.16, "resistivity_times_mean_free_path_along_best_axis_1e-16_ohm_m2": 14.6, "resistivity_times_mean_free_path_along_worst_axis_1e-16_ohm_m2": 94.9}, "structure": {"cell": {"a": 9.615, "b": 5.561, "c": 14.829, "beta": 102.53}, "sites": [["Sc", "8f", 0.1111, 0.0801, 0.0827], ["Sc", "8f", 0.2207, 0.085, 0.4173], ["Ti", "8f", 0.06, 0.4155, 0.9269], ["In", "4e", 0, 0.8978, 0.25], ["In", "8f", 0.1574, 0.4255, 0.2493], ["N", "4c", 0.25, 0.25, 0], ["N", "8f", 0.0805, 0.2584, 0.5001]], "relaxed_in": "r²SCAN", "starting_structure": "a calculated one from the Open Quantum Materials Database"}, "ground_state": {"method": "r²SCAN", "program": "dft", "energy_above_hull_meV_per_atom": 22, "magnetic_order": "none"}, "notes_on_the_results": {"notes": ["The plasma frequency is 4.16 eV along b, 4.12 along a and 1.26 normal to the ab plane, with a root mean square of 3.46. On their own k-mesh, these sums have 0.39 states per eV and atom at the Fermi level.", "The resistivity times λ is 14.6 × 10⁻¹⁶ Ω m² along b, 14.8 along a and 94.9 normal to the ab plane, with a harmonic mean of 20.4."]}, "run_times": {"this_property": ["r²SCAN single point with band energies, 11 runs (24 atoms, 120 k-points): from 26 s (bands at 61 k-points) to 3.5 min (bands at 1,138 k-points) on 16 vCPUs, summing to 21 min.", "BoltzTraP2, band interpolation and Boltzmann transport, 5 runs (24 atoms, 8 bands): from 3 s (61 irreducible k-points) to 53 s (3,094 irreducible k-points) on 4 vCPUs (AMD EPYC), summing to 70 s.", "Together these used 5.7 vCPU-hours."]}}